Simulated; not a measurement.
{"formula": "KGaSe2", "space_group": "C2/c", "property": "orbital make-up of the electronic states", "method": {"name": "r²SCAN+rVV10, with Löwdin's projections of the states", "program": "our DFT code", "known_error": "In our tests on 61 crystals, our DFT code and VASP agreed within 0.05 eV on a centre and 1 point on a share nine times in ten, but another choice of orbitals often changes a share by 10 to 60% of itself, and typically moves a centre by 0.1 eV, or by 0.3 for an early metal's d and 0.7 for a metal's p."}, "notes": ["Our DFT code projects the states on free atoms' orbitals, made orthogonal by Löwdin's method, and our own script averages over energy, so counts and shares are approximate.", "A shell's centre is the mean energy of the middle 80% of its filled states, over all its element's atoms, and its marks are the means around their 10% and 90% points. Its count includes its share of the bonds, so a formally empty shell has one too.", "Energies are from the valence-band top, and states are counted down to −17 eV. A shell may have gaps between its marks, so its centre is a mean and needn't be a level. Weight in a distant band can pull a mark far out, and the centre too.", "The shares of the highest filled and the lowest empty state are means over any states that are degenerate with them. Those within 0.3 eV can differ, since a flatter band nearby can outweigh that state.", "These states are calculated without spin–orbit coupling, which would split Se 4p.", "The remaining notes are on the crystal's structure and ground state.", "The gap in r²SCAN+rVV10 is typically 20 to 30% too narrow, by our tests."], "caution": "Some of these results are doubtful; see the notes after them.", "structure": {"cell": {"a": 10.878, "b": 10.877, "c": 15.364, "beta": 100.21}, "sites": [["K", "8f", 0.0357, 0.1872, 0.3912], ["K", "8f", 0.216, 0.438, 0.1137], ["Ga", "8f", 0.1018, 0.1889, 0.6624], ["Ga", "8f", 0.1456, 0.4363, 0.8375], ["Se", "4e", 0, 0.4279, 0.25], ["Se", "4e", 0, 0.9468, 0.25], ["Se", "8f", 0.0464, 0.3129, 0.9354], ["Se", "8f", 0.2042, 0.0624, 0.5669], ["Se", "8f", 0.2405, 0.1876, 0.2499]], "relaxed_in": "r²SCAN+rVV10", "starting_structure": "a calculated one from the Materials Cloud three-dimensional crystals database, as copied in the data set Massive Atomic Diversity"}, "values": {"filled_shells": {"K 3p": {"electrons_per_atom": 6.0, "centre_eV": -13.29, "lower_mark_eV": -13.5, "upper_mark_eV": -13.0}, "Ga 4s": {"electrons_per_atom": 1.0, "centre_eV": -6.79, "lower_mark_eV": -12.8, "upper_mark_eV": -4.3}, "Ga 4p": {"electrons_per_atom": 1.8, "centre_eV": null, "lower_mark_eV": null, "upper_mark_eV": -1.5}, "Se 4p": {"electrons_per_atom": 4.7, "centre_eV": -1.69, "lower_mark_eV": -4.5, "upper_mark_eV": -0.4}}, "shares_within_0.3_eV_of_the_valence_band_top_percent": {"Se 4p": 97, "Ga 4p": 1, "the rest": 2}, "shares_within_0.3_eV_of_the_conduction_band_bottom_percent": {"Ga 4s": 28, "Se 4p": 21, "Ga 4p": 9, "the rest": 43}, "shares_of_the_highest_filled_state_percent": {"Se 4p": 98, "the rest": 2}, "shares_of_the_lowest_empty_state_percent": {"Ga 4s": 27, "Se 4p": 16, "Ga 4p": 8, "the rest": 50}}, "ground_state": {"method": "r²SCAN+rVV10", "program": "our DFT code", "energy_above_hull_meV_per_atom": 0, "magnetic_order": "none"}, "notes_on_the_results": {"notes": ["Part of Ga 4p lies far down, among the s bands, which pull its lower mark down to −12.3 eV, and can pull its centre too, which comes out at −5.13 eV, so neither is given as a value.", "The highest energy at which K 3p holds most of the states is −13.01 eV, with no empty range between that and the next filled states.", "The rest of the states lies in shells that aren't named, such as most elements' outer s, or in no orbital, as between the atoms. At the conduction-band bottom it is so large that the named shells are a poor description. Most metals' empty p shells aren't projected on, so their neighbours' counts and shares take in part of that weight."]}, "run_times": {"this_property": ["Our DFT code, r²SCAN+rVV10 single point with density of states (32 atoms, 48 k-points, 256-point k-mesh for the density of states): 2.9 min on 16 vCPUs (AMD EPYC)."]}}